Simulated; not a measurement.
{"material": "β-Al₁.₂₅Ga₀.₇₅O₃/β-Al₀.₂₅Ga₁.₇₅O₃ on β-Al₀.₅Ga₁.₅O₃(001)", "family": "junctions of β-Ga₂O₃'s alloys", "design": {"substrate": "beta-Al0.5Ga1.5O3", "face": "001", "first": "beta-Al1.25Ga0.75O3", "second": "beta-Al0.25Ga1.75O3"}, "junction": "β-Al₁.₂₅Ga₀.₇₅O₃/β-Al₀.₂₅Ga₁.₇₅O₃ on β-Al₀.₅Ga₁.₅O₃(001)", "structure": "β-gallia", "substrate": "β-Al₀.₅Ga₁.₅O₃", "face": "(001)", "method": {"program": "dft", "version": "0.2.0 for most permittivities and relaxations of superlattices", "settings": "PAW at 520 eV. Each layer is relaxed in r²SCAN as a strained bulk crystal. Its band edges are those of a dielectric-dependent hybrid, which is PBE0 with its share of exact exchange set once to the inverse of the layer's electronic permittivity in r²SCAN. r²SCAN adds the shifts from a finer k-mesh and from spin–orbit coupling. The potentials at the atoms of an r²SCAN superlattice line up the two layers, whose middles are held while the interfaces relax, and the barriers are the mean of its two interfaces'."}, "check_against_measurements": {"summary": "The barrier for electrons was compared with 10 measured junctions of β-(Al,Ga)₂O₃ on β-Ga₂O₃ (Bhuiyan et al., 2020, 2021 and 2023; Wakabayashi et al., 2018), each a valence offset from photoemission plus measured gaps, with up to 52% Al, which was rounded to eighths. Its mean error was 0.07 eV in a value and 0.12 eV in a change between two junctions, but nine of the ten come from one laboratory and are uncertain by 0.15 to 0.2 eV, and four are on (100), which isn't offered here since its calculated value depends by up to 0.2 eV on where the alloy's cell is cut. The barrier for holes, on which the type of alignment rests, failed its check, and the face's effect, alloys with In or more Al, other substrates and the gaps are unchecked.", "properties": {"barrier for electrons": {"bar": "met", "least_change_taken_as_resolved": "0.2 eV"}}, "failed": {"barrier for holes": "an error in a change of 0.133 eV, against a bar of 0.06 and 0.125 for predicting no change"}}, "warnings": "An alloy is one small ordered cell, the interfaces are undoped, and the atoms don't vibrate. Whether a layer could be grown, or would relax its strain, separate or take another structure, is untested.", "definitions": "The barrier for electrons is the second layer's conduction edge less the first's, and that for holes is the first's valence edge less the second's. Of the four methods, the last is the result, and the only one that the check against measurements speaks of. The substrate only sets the lattice in the plane. Strain is positive under tension, against a lattice that in an alloy is interpolated linearly between calculated ones.", "barriers_from_the_first_layer_into_the_second_eV": {"r²SCAN": {"electrons": -0.875, "holes": 0.095}, "HSE06": {"electrons": -0.826, "holes": 0.052}, "dielectric-dependent hybrid": {"electrons": -0.96, "holes": -0.187}, "that hybrid with spin–orbit coupling": {"electrons": -0.96, "holes": -0.186}}, "calculated_alignment": "straddling (type I)", "layers": [{"material": "β-Al₁.₂₅Ga₀.₇₅O₃", "is_an_ordered_model_of_an_alloy": true, "strains_along_the_cell_vectors_in_the_plane_percent": [1.39, 1.66], "principal_strains_in_the_plane_percent": [1.39, 1.66], "strain_along_the_growth_percent": -0.87, "mean_bonds_A": {"Al–O": 1.946, "Al–O in tetrahedra": 1.792, "Ga–O in tetrahedra": 1.846}, "electronic_permittivity_r2scan": 3.26, "share_of_exact_exchange": 0.307, "orbitals_of_the_edges_r2scan": {"valence": {"O 2p": 0.98, "Al 3p": 0.006, "Ga 4p": 0.007}, "conduction": {"O 2s": 0.306, "O 2p": 0.062, "Al 3s": 0.244, "Ga 4s": 0.378, "Ga 4p": 0.005}}, "gap_eV": {"r²SCAN": 4.028, "HSE06": 5.162, "dielectric-dependent hybrid": 6.494, "that hybrid with spin–orbit coupling": 6.495}, "structure_before_relaxing_A": {"symbols": ["O", "O", "O", "O", "O", "O", "O", "O", "O", "O", "O", "O", "Al", "Al", "Al", "Al", "Al", "Ga", "Ga", "Ga"], "cell": [[12.142, 0.0, 0.0], [0.0, 3.007, 0.0], [-1.360173, 0.0, 5.472034]], "positions": [[1.853811, 0.0, 0.601924], [7.924811, 1.5035, 0.601924], [5.672868, 0.0, 1.406313], [11.743868, 1.5035, 1.406313], [9.447038, 0.0, 2.391279], [3.376038, 1.5035, 2.391279], [1.334789, 0.0, 3.080755], [7.405789, 1.5035, 3.080755], [5.10896, 0.0, 4.065721], [-0.96204, 1.5035, 4.065721], [8.928016, 0.0, 4.87011], [2.857016, 1.5035, 4.87011], [7.586626, 0.0, 1.718219], [1.515626, 1.5035, 1.718219], [3.195201, 0.0, 3.753815], [9.266201, 1.5035, 3.753815], [10.770385, 0.0, 1.121767], [4.699385, 1.5035, 1.121767], [0.011443, 0.0, 4.350267], [6.082443, 1.5035, 4.350267]]}, "structure_after_relaxing_A": {"symbols": ["O", "O", "O", "O", "O", "O", "O", "O", "O", "O", "O", "O", "Al", "Al", "Al", "Al", "Al", "Ga", "Ga", "Ga"], "cell": [[12.142, 0.0, 0.0], [0.0, 3.007, 0.0], [-1.41791, 0.0, 5.474166]], "positions": [[1.764312, 0.0, 0.644008], [7.881996, 1.5035, 0.628169], [5.739403, 0.0, 1.435632], [11.715405, 1.5035, 1.412618], [9.43082, -0.0, 2.354712], [3.30059, 1.5035, 2.380785], [1.32056, 0.0, 3.08134], [7.437887, 1.5035, 3.096293], [4.997924, -0.0, 4.035006], [-1.061762, 1.5035, 4.038625], [8.9692, 0.0, 4.887268], [2.842135, 1.5035, 4.839169], [7.599171, 0.0, 1.731371], [1.450652, 1.5035, 1.733895], [3.150547, -0.0, 3.730602], [9.244463, 1.5035, 3.760312], [10.782703, 0.0, 1.138993], [4.710696, 1.5035, 1.139742], [-0.058073, -0.0, 4.342906], [6.022271, 1.5035, 4.330218]]}}, {"material": "β-Al₀.₂₅Ga₁.₇₅O₃", "is_an_ordered_model_of_an_alloy": true, "strains_along_the_cell_vectors_in_the_plane_percent": [-0.46, -0.53], "principal_strains_in_the_plane_percent": [-0.53, -0.46], "strain_along_the_growth_percent": 0.29, "mean_bonds_A": {"Al–O": 1.939, "Ga–O": 1.99, "Ga–O in tetrahedra": 1.841}, "electronic_permittivity_r2scan": 3.66, "share_of_exact_exchange": 0.273, "orbitals_of_the_edges_r2scan": {"valence": {"O 2p": 0.985, "Ga 4p": 0.005, "Ga 3d": 0.007}, "conduction": {"O 2s": 0.315, "O 2p": 0.026, "Al 3s": 0.039, "Ga 4s": 0.605, "Ga 4p": 0.014}}, "gap_eV": {"r²SCAN": 3.248, "HSE06": 4.388, "dielectric-dependent hybrid": 5.348, "that hybrid with spin–orbit coupling": 5.348}, "structure_before_relaxing_A": {"symbols": ["O", "O", "O", "O", "O", "O", "O", "O", "O", "O", "O", "O", "Al", "Ga", "Ga", "Ga", "Ga", "Ga", "Ga", "Ga"], "cell": [[12.142, 0.0, 0.0], [0.0, 3.007, 0.0], [-1.387957, 0.0, 5.633769]], "positions": [[1.850755, 0.0, 0.619715], [7.921755, 1.5035, 0.619715], [5.665727, 0.0, 1.447879], [11.736727, 1.5035, 1.447879], [9.434897, 0.0, 2.461957], [3.363897, 1.5035, 2.461957], [1.319146, 0.0, 3.171812], [7.390146, 1.5035, 3.171812], [5.088316, 0.0, 4.18589], [-0.982684, 1.5035, 4.18589], [8.903288, 0.0, 5.014054], [2.832288, 1.5035, 5.014054], [7.577901, 0.0, 1.769003], [1.506901, 1.5035, 1.769003], [3.176141, 0.0, 3.864765], [9.247141, 1.5035, 3.864765], [10.764689, 0.0, 1.154923], [4.693689, 1.5035, 1.154923], [-0.010646, 0.0, 4.478846], [6.060354, 1.5035, 4.478846]]}, "structure_after_relaxing_A": {"symbols": ["O", "O", "O", "O", "O", "O", "O", "O", "O", "O", "O", "O", "Al", "Ga", "Ga", "Ga", "Ga", "Ga", "Ga", "Ga"], "cell": [[12.142, 0.0, 0.0], [0.0, 3.007, 0.0], [-1.389609, 0.0, 5.633066]], "positions": [[1.850468, 0.0, 0.609795], [7.8929, 1.5035, 0.672498], [5.734308, 0.0, 1.456899], [11.725418, 1.5035, 1.431491], [9.377347, 0.0, 2.426821], [3.383186, 1.5035, 2.464568], [1.324409, 0.0, 3.170387], [7.374218, 1.5035, 3.127803], [5.108573, -0.0, 4.207486], [-1.008812, 1.5035, 4.176736], [8.854899, -0.0, 4.999444], [2.842406, 1.5035, 5.035366], [7.559316, -0.0, 1.782311], [1.494751, 1.5035, 1.771925], [3.214199, 0.0, 3.870978], [9.238847, 1.5035, 3.833593], [10.72154, -0.0, 1.136349], [4.725484, 1.5035, 1.168857], [-0.001879, 0.0, 4.474702], [6.112327, 1.5035, 4.51265]]}}], "superlattice": {"thicknesses_A": {"β-Al₀.₂₅Ga₁.₇₅O₃": 14.1, "β-Al₁.₂₅Ga₀.₇₅O₃": 13.7}, "atoms_held": [1, 4, 7, 10, 13, 16, 19, 21, 23, 25, 26, 28, 31, 34, 37, 39, 41, 44, 46, 48, 51, 53, 54, 56, 58, 60, 63, 66, 69, 72, 75, 78, 80, 82, 85, 88, 91, 93, 95, 98], "structure_before_relaxing_A": {"symbols": ["O", "O", "O", "O", "O", "O", "O", "O", "O", "O", "O", "O", "O", "O", "O", "O", "O", "O", "O", "O", "O", "O", "O", "O", "O", "O", "O", "O", "O", "O", "Al", "Al", "Al", "Ga", "Ga", "Ga", "Ga", "Ga", "Ga", "Ga", "Ga", "Ga", "Ga", "Ga", "Ga", "Ga", "Ga", "Ga", "Ga", "Ga", "O", "O", "O", "O", "O", "O", "O", "O", "O", "O", "O", "O", "O", "O", "O", "O", "O", "O", "O", "O", "O", "O", "O", "O", "O", "O", "O", "O", "O", "O", "Al", "Al", "Al", "Al", "Al", "Al", "Al", "Al", "Al", "Al", "Al", "Al", "Ga", "Ga", "Ga", "Ga", "Ga", "Ga", "Ga", "Ga"], "cell": [[12.142, 0.0, 0.0], [0.0, 3.007, 0.0], [5.123202, 0.0, 27.76808]], "positions": [[1.850468, 0.0, 0.609795], [12.602859, 0.0, 6.242861], [11.21325, 0.0, 11.875927], [7.8929, 1.5035, 0.672498], [6.503291, 1.5035, 6.305564], [5.113682, 1.5035, 11.93863], [5.734308, 0.0, 1.456899], [4.344699, 0.0, 7.089965], [2.95509, 0.0, 12.723031], [11.725418, 1.5035, 1.431491], [10.335809, 1.5035, 7.064557], [8.9462, 1.5035, 12.697623], [9.377347, 0.0, 2.426821], [7.987738, 0.0, 8.059887], [6.598129, 0.0, 13.692953], [3.383186, 1.5035, 2.464568], [1.993577, 1.5035, 8.097634], [12.745968, 1.5035, 13.7307], [1.324409, 0.0, 3.170387], [12.0768, 0.0, 8.803453], [7.374218, 1.5035, 3.127803], [5.984609, 1.5035, 8.760869], [5.108573, 0.0, 4.207486], [3.718964, 0.0, 9.840552], [11.133188, 1.5035, 4.176736], [9.743579, 1.5035, 9.809802], [8.854899, 0.0, 4.999444], [7.46529, 0.0, 10.63251], [2.842406, 1.5035, 5.035366], [13.594797, 1.5035, 10.668432], [7.559316, 0.0, 1.782311], [6.169707, 0.0, 7.415377], [4.780098, 0.0, 13.048443], [1.494751, 1.5035, 1.771925], [12.247142, 1.5035, 7.404991], [10.857533, 1.5035, 13.038057], [3.214199, 0.0, 3.870978], [1.82459, 0.0, 9.504044], [9.238847, 1.5035, 3.833593], [7.849238, 1.5035, 9.466659], [10.72154, 0.0, 1.136349], [9.331931, 0.0, 6.769415], [7.942322, 0.0, 12.402481], [4.725484, 1.5035, 1.168857], [3.335875, 1.5035, 6.801923], [14.088266, 1.5035, 12.434989], [12.140121, 0.0, 4.474702], [10.750512, 0.0, 10.107768], [6.112327, 1.5035, 4.51265], [4.722718, 1.5035, 10.145716], [9.723334, 0.0, 17.463756], [8.305424, 0.0, 22.937922], [3.699018, 1.5035, 17.447917], [14.423108, 1.5035, 22.922083], [13.698426, 0.0, 18.25538], [12.280516, 0.0, 23.729546], [7.532428, 1.5035, 18.232366], [6.114518, 1.5035, 23.706532], [5.247842, 0.0, 19.17446], [15.971933, 0.0, 24.648626], [11.259612, 1.5035, 19.200533], [9.841702, 1.5035, 24.674699], [10.697493, 0.0, 14.426922], [9.279582, 0.0, 19.901088], [7.861672, 0.0, 25.375254], [4.67282, 1.5035, 14.441875], [15.39691, 1.5035, 19.916041], [13.979, 1.5035, 25.390207], [14.374856, 0.0, 15.380588], [12.956946, 0.0, 20.854754], [11.539036, 0.0, 26.32892], [8.31517, 1.5035, 15.384207], [6.89726, 1.5035, 20.858373], [5.47935, 1.5035, 26.332539], [6.204132, 0.0, 16.23285], [4.786222, 0.0, 21.707016], [15.510313, 0.0, 27.181182], [12.219068, 1.5035, 16.184751], [10.801158, 1.5035, 21.658917], [9.383248, 1.5035, 27.133083], [15.558194, 0.0, 18.551119], [14.140284, 0.0, 24.025285], [9.409674, 1.5035, 18.553643], [7.991764, 1.5035, 24.027809], [12.52748, 0.0, 15.076184], [11.10957, 0.0, 20.55035], [9.691659, 0.0, 26.024516], [6.479396, 1.5035, 15.105894], [5.061486, 1.5035, 20.58006], [15.785575, 1.5035, 26.054226], [6.599725, 0.0, 17.958741], [5.181815, 0.0, 23.432907], [12.669718, 1.5035, 17.95949], [11.251808, 1.5035, 23.433656], [9.318859, 0.0, 15.688488], [7.900949, 0.0, 21.162654], [6.483039, 0.0, 26.63682], [3.257203, 1.5035, 15.6758], [13.981294, 1.5035, 21.149966], [12.563384, 1.5035, 26.624132]]}, "structure_after_relaxing_A": {"symbols": ["O", "O", "O", "O", "O", "O", "O", "O", "O", "O", "O", "O", "O", "O", "O", "O", "O", "O", "O", "O", "O", "O", "O", "O", "O", "O", "O", "O", "O", "O", "Al", "Al", "Al", "Ga", "Ga", "Ga", "Ga", "Ga", "Ga", "Ga", "Ga", "Ga", "Ga", "Ga", "Ga", "Ga", "Ga", "Ga", "Ga", "Ga", "O", "O", "O", "O", "O", "O", "O", "O", "O", "O", "O", "O", "O", "O", "O", "O", "O", "O", "O", "O", "O", "O", "O", "O", "O", "O", "O", "O", "O", "O", "Al", "Al", "Al", "Al", "Al", "Al", "Al", "Al", "Al", "Al", "Al", "Al", "Ga", "Ga", "Ga", "Ga", "Ga", "Ga", "Ga", "Ga"], "cell": [[12.142, 0.0, 0.0], [0.0, 3.007, 0.0], [5.123202, 0.0, 27.76808]], "positions": [[1.861589, 0.0, 0.629252], [12.602859, 0.0, 6.242861], [11.220011, 0.0, 11.867213], [7.880745, 1.5035, 0.668224], [6.503291, 1.5035, 6.305564], [5.130474, 1.5035, 11.943695], [5.727682, -0.0, 1.461376], [4.344699, 0.0, 7.089965], [2.975345, 0.0, 12.727358], [11.728523, 1.5035, 1.456973], [10.335809, 1.5035, 7.064557], [8.948683, 1.5035, 12.677974], [9.375265, -0.0, 2.418472], [7.987738, 0.0, 8.059887], [6.600353, 0.0, 13.732145], [3.386562, 1.5035, 2.467244], [1.993577, 1.5035, 8.097634], [12.742196, 1.5035, 13.733154], [1.328902, 0.0, 3.18057], [12.0768, 0.0, 8.803453], [7.374282, 1.5035, 3.127662], [5.984609, 1.5035, 8.760869], [5.110245, 0.0, 4.211299], [3.718964, 0.0, 9.840552], [11.131567, 1.5035, 4.182224], [9.743579, 1.5035, 9.809802], [8.854899, 0.0, 4.999444], [7.462462, -0.0, 10.636664], [2.842406, 1.5035, 5.035366], [13.60228, 1.5035, 10.672959], [7.552424, -0.0, 1.785115], [6.169707, 0.0, 7.415377], [4.809053, 0.0, 13.05446], [1.494782, 1.5035, 1.790413], [12.247142, 1.5035, 7.404991], [10.857584, 1.5035, 13.020328], [3.219422, 0.0, 3.873291], [1.82459, 0.0, 9.504044], [9.239661, 1.5035, 3.831287], [7.849238, 1.5035, 9.466659], [10.729081, 0.0, 1.132632], [9.331931, 0.0, 6.769415], [7.92701, -0.0, 12.414698], [4.719042, 1.5035, 1.159028], [3.335875, 1.5035, 6.801923], [14.093632, 1.5035, 12.439675], [12.140121, 0.0, 4.474702], [10.747573, -0.0, 10.102334], [6.112327, 1.5035, 4.51265], [4.724841, 1.5035, 10.148498], [9.711369, -0.0, 17.452321], [8.305424, 0.0, 22.937922], [3.69995, 1.5035, 17.45025], [14.423108, 1.5035, 22.922083], [13.698426, 0.0, 18.25538], [12.275007, -0.0, 23.723635], [7.532428, 1.5035, 18.232366], [6.11229, 1.5035, 23.717935], [5.247842, 0.0, 19.17446], [15.97107, -0.0, 24.638591], [11.259612, 1.5035, 19.200533], [9.846725, 1.5035, 24.682347], [10.717606, 0.0, 14.436189], [9.279582, 0.0, 19.901088], [7.864303, 0.0, 25.380787], [4.644929, 1.5035, 14.425817], [15.39691, 1.5035, 19.916041], [13.966539, 1.5035, 25.37391], [14.384369, 0.0, 15.380677], [12.956946, 0.0, 20.854754], [11.557237, 0.0, 26.344109], [8.30428, 1.5035, 15.346769], [6.89726, 1.5035, 20.858373], [5.468564, 1.5035, 26.361486], [6.19028, -0.0, 16.238855], [4.786222, 0.0, 21.707016], [15.456845, -0.0, 27.11386], [12.231263, 1.5035, 16.182694], [10.801158, 1.5035, 21.658917], [9.402657, 1.5035, 27.145709], [15.558194, 0.0, 18.551119], [14.12427, -0.0, 24.022054], [9.409674, 1.5035, 18.553643], [7.997639, 1.5035, 24.03485], [12.546097, 0.0, 15.076146], [11.10957, 0.0, 20.55035], [9.705589, 0.0, 26.04062], [6.453871, 1.5035, 15.107632], [5.061486, 1.5035, 20.58006], [15.778905, 1.5035, 26.015016], [6.599127, -0.0, 17.961017], [5.181815, 0.0, 23.432907], [12.67081, 1.5035, 17.957695], [11.251808, 1.5035, 23.433656], [9.30988, -0.0, 15.668927], [7.900949, 0.0, 21.162654], [6.48657, 0.0, 26.644241], [3.255059, 1.5035, 15.678344], [13.981294, 1.5035, 21.149966], [12.581403, 1.5035, 26.654003]]}}, "run_times": ["r²SCAN relaxation of a strained layer in the DFT code, 2 runs (20 atoms): 25 to 52 s each on 16 vCPUs (AMD EPYC, Intel Xeon).", "r²SCAN bands and permittivity of a strained layer in the DFT code, 2 runs (20 atoms): 109 to 159 s each on 16 vCPUs (Intel Xeon).", "r²SCAN, HSE06, dielectric-dependent hybrid and spin–orbit levels of a strained layer in the DFT code, 2 runs (20 atoms): 99 to 143 s each on 16 vCPUs (Intel Xeon).", "r²SCAN relaxation of the superlattice (100 atoms): 62 s on 16 vCPUs (AMD EPYC)."]}